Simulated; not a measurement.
{"formula": "Y2Co2Te", "space_group": "P6_3/mmc", "property": "plasma frequency and Fermi velocity", "method": {"name": "r²SCAN", "program": "The DFT code and BoltzTraP2 26.3.1", "known_error": "In our tests on 28 metals, its plasma frequencies missed the measured ones by 13% in the median and were mostly too high, most of all in the magnets Fe and FeSn, at 1.7 and 2.6 times the measured."}, "notes": ["BoltzTraP2 interpolated the bands from 813 irreducible k-points. The sums over the Fermi surface are at 300 K, without spin–orbit coupling. The plasma frequency is Drude's, unscreened. All electrons are taken to have one mean free path λ, which isn't calculated. Correlations that make electrons heavier are left out.", "These are the figures of the magnetic order that is given, and can change much with that order.", "The remaining notes are on the crystal's structure and ground state.", "r²SCAN can give a metal moments that are too large, or that the real one lacks, and can choose the wrong order."], "caution": "The crystal's structure or ground state is in some doubt; see the notes after the results.", "structure": {"cell": {"a": 3.988, "c": 16.23}, "sites": [["Y", "4e", 0, 0, 0.1169], ["Co", "4f", "1/3", "2/3", 0.5055], ["Te", "2c", "1/3", "2/3", 0.25]], "relaxed_in": "r²SCAN", "starting_structure": "a calculated one, made by putting other elements into a structure from the Materials Project or the Crystallography Open Database and relaxing it with the learned potential PET-OMat"}, "values": {"plasma_frequency_eV": 2.2, "rms_fermi_velocity_1e5_m_per_s": 3.15, "resistivity_times_mean_free_path_1e-16_ohm_m2": 36.1, "lowest_plasma_frequency_eV": 0.37, "highest_plasma_frequency_eV": 2.69, "resistivity_times_mean_free_path_along_best_axis_1e-16_ohm_m2": 24.5, "resistivity_times_mean_free_path_along_worst_axis_1e-16_ohm_m2": 773}, "ground_state": {"method": "r²SCAN", "program": "dft", "energy_above_hull_meV_per_atom": 0, "magnetic_order": "antiferromagnetic", "kind_of_order_is_decided_in_this_method": false}, "notes_on_the_results": {"notes": ["The plasma frequency is 2.69 eV in the ab plane and 0.37 along c, with a root mean square of 2.20. On their own k-mesh, these sums have 0.42 states per eV and atom at the Fermi level.", "The resistivity times λ is 24.5 × 10⁻¹⁶ Ω m² in the ab plane and 773 along c, with a harmonic mean of 36.1.", "The remaining notes are on the crystal's structure and ground state.", "The magnetic order is undecided, since the lowest states are too close to rank with confidence."]}, "run_times": {"this_property": ["r²SCAN single point with band energies, 8 runs (10 atoms, 588 k-points, spin-polarised): from 23 s (bands at 50 k-points) to 42 s (bands at 406 k-points) on 16 vCPUs, summing to 4.5 min.", "BoltzTraP2, band interpolation and Boltzmann transport, 4 runs (10 atoms, 10 bands): from 3 s (50 irreducible k-points) to 7 s (813 irreducible k-points) on 4 vCPUs (Intel Xeon), summing to 19 s.", "Together these used 73 vCPU-minutes."]}}